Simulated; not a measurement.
{"formula": "C36H30As2N2O4Pd", "space_group": "P-1", "property": "electric field gradients and quadrupole couplings", "method": {"name": "r²SCAN+rVV10", "program": "dft", "known_error": "In our tests on 74 crystals, 83 quadrupole couplings of various elements lay typically 10% from the measured ones, and within 25% four times in five, though small ones can be far off."}, "notes": ["The gradients are for atoms at rest. Vzz is the tensor's principal value of largest size. A coupling is the size of eQVzz/h, for the isotope's tabulated quadrupole moment Q (Stone, IAEA, INDC(NDS)-0833, 2021). A site's number counts its element's sites in the structure's order.", "Our tests had no ²H, and no ¹⁴N in a molecule. Where water or a CH₃, NH₃ or NH₄ group turns, a measured coupling is an average, and can be far smaller.", "The remaining notes are on the crystal's structure and ground state.", "In a crystal of molecules, the gap in r²SCAN+rVV10 was typically 35 to 45% narrower than by G₀W₀ in our tests."], "structure": {"cell": {"a": 9.475, "b": 9.909, "c": 10.051, "alpha": 112.36, "beta": 90.4, "gamma": 115.2}, "sites": [["N", "2i", 0.2083, 0.145, 0.9639], ["H", "2i", 0.0404, 0.2848, 0.7928], ["H", "2i", 0.0514, 0.0234, 0.3361], ["H", "2i", 0.1192, 0.5341, 0.752], ["H", "2i", 0.0903, 0.767, 0.5056], ["H", "2i", 0.2016, 0.0692, 0.5659], ["H", "2i", 0.2191, 0.8415, 0.1403], ["H", "2i", 0.2936, 0.5447, 0.4579], ["H", "2i", 0.295, 0.8468, 0.9285], ["H", "2i", 0.3179, 0.458, 0.1422], ["H", "2i", 0.3536, 0.8428, 0.4383], ["H", "2i", 0.396, 0.3492, 0.739], ["H", "2i", 0.3993, 0.7123, 0.1077], ["H", "2i", 0.4478, 0.5872, 0.6822], ["H", "2i", 0.4121, 0.0806, 0.3852], ["H", "2i", 0.4437, 0.0843, 0.1418], ["Pd", "1a", 0, 0, 0], ["C", "2i", 0.006, 0.4816, 0.7833], ["C", "2i", 0.0392, 0.6605, 0.195], ["C", "2i", 0.0942, 0.4455, 0.1981], ["C", "2i", 0.1382, 0.1468, 0.4123], ["C", "2i", 0.1628, 0.2818, 0.3839], ["C", "2i", 0.1756, 0.8031, 0.7218], ["C", "2i", 0.1847, 0.7301, 0.1562], ["C", "2i", 0.1923, 0.8017, 0.5839], ["C", "2i", 0.222, 0.1724, 0.5409], ["C", "2i", 0.2399, 0.5149, 0.158], ["C", "2i", 0.2738, 0.4402, 0.4804], ["C", "2i", 0.2855, 0.658, 0.138], ["C", "2i", 0.3075, 0.8465, 0.8213], ["C", "2i", 0.3328, 0.331, 0.6384], ["C", "2i", 0.3413, 0.8453, 0.5462], ["C", "2i", 0.36, 0.4641, 0.6074], ["C", "2i", 0.4555, 0.8879, 0.7825], ["C", "2i", 0.4725, 0.8883, 0.6453], ["As", "2i", 0.0249, 0.2392, 0.2149], ["O", "2i", 0.2074, 0.1765, 0.8569], ["O", "2i", 0.3332, 0.2026, 0.0511]], "relaxed_in": "r²SCAN+rVV10", "starting_structure": "a measured one from the Crystallography Open Database"}, "values": {"sites": {"N": {"Vzz_1e21_V_per_m2": -6.77, "asymmetry": 0.27, "isotope": "14N", "quadrupole_coupling_size_MHz": 3.34, "highest_NQR_line_MHz": 2.73}, "H1": {"Vzz_1e21_V_per_m2": 2.79, "asymmetry": 0.06, "isotope": "2H", "quadrupole_coupling_size_MHz": 0.193, "highest_NQR_line_MHz": 0.148}, "H2": {"Vzz_1e21_V_per_m2": 2.77, "asymmetry": 0.07, "isotope": "2H", "quadrupole_coupling_size_MHz": 0.191, "highest_NQR_line_MHz": 0.147}, "H3": {"Vzz_1e21_V_per_m2": 2.83, "asymmetry": 0.07, "isotope": "2H", "quadrupole_coupling_size_MHz": 0.196, "highest_NQR_line_MHz": 0.15}, "H4": {"Vzz_1e21_V_per_m2": 2.85, "asymmetry": 0.06, "isotope": "2H", "quadrupole_coupling_size_MHz": 0.197, "highest_NQR_line_MHz": 0.151}, "H5": {"Vzz_1e21_V_per_m2": 2.87, "asymmetry": 0.05, "isotope": "2H", "quadrupole_coupling_size_MHz": 0.198, "highest_NQR_line_MHz": 0.151}, "H6": {"Vzz_1e21_V_per_m2": 2.88, "asymmetry": 0.05, "isotope": "2H", "quadrupole_coupling_size_MHz": 0.199, "highest_NQR_line_MHz": 0.152}, "H7": {"Vzz_1e21_V_per_m2": 2.84, "asymmetry": 0.06, "isotope": "2H", "quadrupole_coupling_size_MHz": 0.197, "highest_NQR_line_MHz": 0.151}, "H8": {"Vzz_1e21_V_per_m2": 2.88, "asymmetry": 0.07, "isotope": "2H", "quadrupole_coupling_size_MHz": 0.199, "highest_NQR_line_MHz": 0.153}, "H9": {"Vzz_1e21_V_per_m2": 2.8, "asymmetry": 0.07, "isotope": "2H", "quadrupole_coupling_size_MHz": 0.194, "highest_NQR_line_MHz": 0.149}, "H10": {"Vzz_1e21_V_per_m2": 2.85, "asymmetry": 0.05, "isotope": "2H", "quadrupole_coupling_size_MHz": 0.197, "highest_NQR_line_MHz": 0.15}, "H11": {"Vzz_1e21_V_per_m2": 2.88, "asymmetry": 0.05, "isotope": "2H", "quadrupole_coupling_size_MHz": 0.199, "highest_NQR_line_MHz": 0.152}, "H12": {"Vzz_1e21_V_per_m2": 2.8, "asymmetry": 0.06, "isotope": "2H", "quadrupole_coupling_size_MHz": 0.193, "highest_NQR_line_MHz": 0.148}, "H13": {"Vzz_1e21_V_per_m2": 2.85, "asymmetry": 0.06, "isotope": "2H", "quadrupole_coupling_size_MHz": 0.197, "highest_NQR_line_MHz": 0.15}, "H14": {"Vzz_1e21_V_per_m2": 2.87, "asymmetry": 0.06, "isotope": "2H", "quadrupole_coupling_size_MHz": 0.198, "highest_NQR_line_MHz": 0.152}, "H15": {"Vzz_1e21_V_per_m2": 2.82, "asymmetry": 0.06, "isotope": "2H", "quadrupole_coupling_size_MHz": 0.195, "highest_NQR_line_MHz": 0.149}, "Pd": {"Vzz_1e21_V_per_m2": null}, "C1": {"Vzz_1e21_V_per_m2": 3.09, "asymmetry": 0.15}, "C2": {"Vzz_1e21_V_per_m2": 3.18, "asymmetry": 0.05}, "C3": {"Vzz_1e21_V_per_m2": -2.22, "asymmetry": 0.57}, "C4": {"Vzz_1e21_V_per_m2": 2.9, "asymmetry": 0.14}, "C5": {"Vzz_1e21_V_per_m2": -2.21, "asymmetry": 0.54}, "C6": {"Vzz_1e21_V_per_m2": -2.14, "asymmetry": 0.72}, "C7": {"Vzz_1e21_V_per_m2": 3.11, "asymmetry": 0.2}, "C8": {"Vzz_1e21_V_per_m2": 3.05, "asymmetry": 0.13}, "C9": {"Vzz_1e21_V_per_m2": 3.11, "asymmetry": 0.08}, "C10": {"Vzz_1e21_V_per_m2": 2.94, "asymmetry": 0.14}, "C11": {"Vzz_1e21_V_per_m2": 3.11, "asymmetry": 0.13}, "C12": {"Vzz_1e21_V_per_m2": 3.06, "asymmetry": 0.05}, "C13": {"Vzz_1e21_V_per_m2": 2.8, "asymmetry": 0.17}, "C14": {"Vzz_1e21_V_per_m2": 3.38, "asymmetry": 0.05}, "C15": {"Vzz_1e21_V_per_m2": 3.08, "asymmetry": 0.08}, "C16": {"Vzz_1e21_V_per_m2": 3.19, "asymmetry": 0.09}, "C17": {"Vzz_1e21_V_per_m2": 3.18, "asymmetry": 0.06}, "C18": {"Vzz_1e21_V_per_m2": 3.3, "asymmetry": 0.06}, "As": {"Vzz_1e21_V_per_m2": -13.7, "asymmetry": 0.07, "Vzz_axis": "at 65° to its shortest bond (to C)", "isotope": "75As", "quadrupole_coupling_size_MHz": 103, "highest_NQR_line_MHz": 51.7}, "O1": {"Vzz_1e21_V_per_m2": -20.2, "asymmetry": 0.61, "isotope": "17O", "quadrupole_coupling_size_MHz": 12.5, "highest_NQR_line_MHz": 3.53}, "O2": {"Vzz_1e21_V_per_m2": -20.2, "asymmetry": 0.64, "isotope": "17O", "quadrupole_coupling_size_MHz": 12.5, "highest_NQR_line_MHz": 3.52}}}, "ground_state": {"method": "r²SCAN+rVV10", "program": "dft", "energy_above_hull_meV_per_atom": 294, "magnetic_order": "none"}, "notes_on_the_results": {"notes": ["In 10²¹ V/m², Vzz comes out as −4.03 (asymmetry 0.06) at Pd. That isn't given as a value, since it's what is left of large parts that cancel, on which our codes have disagreed.", "By Löwdin's projections, As's p orbital along the axis of Vzz holds 1.21 electrons, and the two across it 0.85 each on average. These counts move charge from anions to cations, so they compare only between sites with like neighbours, and to about 0.03 electron. In our tests such counts followed large changes of a gradient, but not always those of about 10%."]}, "run_times": {"this_property": ["r²SCAN+rVV10 single point with electric field gradients (75 atoms, 60 k-points): 65 s on 16 vCPUs (Intel Xeon).", "r²SCAN+rVV10 single point (75 atoms, 60 k-points): 2.0 min on 16 vCPUs (Intel Xeon).", "Together these used 49 vCPU-minutes."]}}